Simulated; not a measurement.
{"formula": "Ti2CrPt", "space_group": "P4/mmm", "property": "Bader charges", "method": {"name": "r²SCAN, with Bader's analysis of the density", "program": "our DFT code", "known_error": "In our tests on over 100 crystals, our DFT code's and VASP's mean charges of an element differed by 0.01 e in the median, and by about 0.3 e at most, in perchlorates, where our DFT code's match a calculation with all the electrons."}, "notes": ["A Bader charge is not an oxidation state: in a salt it's usually smaller, and in an alloy it also counts how the atoms share the space.", "Our own script averages the atoms' charges, and gives any maximum of the density on a bond between two like atoms of a non-metal or metalloid to those atoms.", "Electrons between the atoms, as in an electride, count as an atom's unless the density has a maximum there.", "The values leave out spin–orbit coupling.", "The remaining notes are on the crystal's structure and ground state.", "r²SCAN puts the magnetic metals Cr, Fe and Co too low in energy beside many of their compounds, so one that has been made can seem unstable, most of all where that element is among its competing phases.", "r²SCAN can give a metal moments that are too large, or that the real one lacks, and can choose the wrong order."], "structure": {"cell": {"a": 3.102, "c": 6.115}, "sites": [["Ti", "2g", 0, 0, 0.2355], ["Cr", "1c", 0.5, 0.5, 0], ["Pt", "1d", 0.5, 0.5, 0.5]], "relaxed_in": "r²SCAN", "starting_structure": "a calculated one from the Alexandria database"}, "values": {"mean_charges_e": {"Ti": 1.23, "Cr": -0.77, "Pt": -1.69}, "mean_basin_volumes_Å3": {"Ti": 10.2, "Cr": 16.2, "Pt": 22.3}}, "ground_state": {"method": "r²SCAN", "program": "our DFT code", "energy_above_hull_meV_per_atom": 71, "magnetic_order": "ferromagnetic"}, "run_times": {"this_property": ["Our DFT code, r²SCAN single point with Bader charges (4 atoms, 3,600 k-points, spin-polarised): 72 s on 4 vCPUs (AMD EPYC)."]}}